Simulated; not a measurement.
{"formula": "Sc4Mg3Zn", "space_group": "P4/mmm", "property": "a calculation that gave no result", "of": {"calculation": "magnetocrystalline anisotropy", "settings": {"functional": "r2SCAN", "self-consistent": false}}, "method": {"name": "magnetocrystalline anisotropy, for the crystal as relaxed in r²SCAN", "program": "dft"}, "caution": "The crystal's structure or ground state is in some doubt; see the notes after the results.", "structure": {"cell": {"a": 3.468, "c": 14.659}, "sites": [["Sc", "2g", 0, 0, 0.1306], ["Sc", "2g", 0, 0, 0.3925], ["Mg", "1c", 0.5, 0.5, 0], ["Mg", "2h", 0.5, 0.5, 0.2597], ["Zn", "1d", 0.5, 0.5, 0.5]], "relaxed_in": "r²SCAN", "starting_structure": "a calculated one from the Alexandria database"}, "ground_state": {"method": "r²SCAN", "program": "dft", "energy_above_hull_meV_per_atom": 10, "magnetic_order": "antiferromagnetic", "kind_of_order_is_decided_in_this_method": false}, "notes_on_the_results": {"notes": ["The anisotropy is not settled, since the spins' response to spin–orbit coupling could not be solved.", "The remaining notes are on the crystal's structure and ground state.", "The magnetic order is undecided, since the lowest states are too close to rank with confidence. DFT often gives a metal weak moments that the real one lacks, so this one's may not be real."]}, "run_times": {"this_calculation": ["r²SCAN single point with force-theorem magnetic anisotropy, stopped by an error (16 atoms, 162 k-points, spin-polarised): 86 s on 16 vCPUs (AMD EPYC)."]}}